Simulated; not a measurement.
{"formula": "Y3ZrSb4", "space_group": "P2/c", "property": "relaxed structure and formation energy", "method": {"name": "r²SCAN+rVV10", "program": "dft"}, "notes": ["A learned potential took the relaxation's first steps, and DFT finished it. No distortion of lower symmetry was looked for, except any that an order of spins or orbitals brings, so the crystal may be unstable against one.", "The values with spin–orbit coupling rest on a further run, with no atom moved. All the others leave it out.", "The hull is built from a list of measured and predicted phases of these elements, in the same method. Most of those were relaxed by a learned potential and then loosely by DFT, which in a few left the potential's cell as it was.", "In our tests the cohesive energies of 22 transition metals missed by 0.4 eV per atom on average, and a compound carries its elements' errors in proportion.", "The states at the Fermi level are averaged over about 0.1 eV.", "A label such as Y1 counts that element's sites, in the structure's order.", "The formation energy is relative to hcp Y (ferromagnetic in r²SCAN+rVV10, unlike the real metal; the moments lower that metal by about 40 meV per Y atom), ω-Zr (lower in r²SCAN+rVV10 than its usual form) and rhombohedral Sb.", "Our list of phases has no other structure of this formula, so none was compared."], "structure": {"cell": {"a": 7.458, "b": 8.597, "c": 7.434, "beta": 109.53}, "sites": [["Y", "2e", 0, 0.1247, 0.25], ["Y", "2e", 0, 0.6253, 0.25], ["Y", "2f", 0.5, 0.3747, 0.25], ["Zr", "2f", 0.5, 0.8761, 0.25], ["Sb", "4g", 0.2553, 0.3691, 0.5056], ["Sb", "4g", 0.2601, 0.1197, 0.9997]], "relaxed_in": "r²SCAN+rVV10", "before_relaxation": {"source": "a calculated one from the Alexandria database", "space_group": "P2/c", "cell": {"a": 7.484, "b": 8.654, "c": 7.463, "beta": 109.54}, "sites": [["Y", "2e", 0, 0.1247, 0.25], ["Y", "2e", 0, 0.6253, 0.25], ["Y", "2f", 0.5, 0.3747, 0.25], ["Zr", "2f", 0.5, 0.8761, 0.25], ["Sb", "4g", 0.2553, 0.3692, 0.5055], ["Sb", "4g", 0.2601, 0.1199, 0.9996]]}}, "values": {"formation_energy_eV_per_atom": -1.227, "energy_above_hull_meV_per_atom": 36, "cohesive_energy_eV_per_atom": 5.0, "band_gap_eV": 0.0, "states_at_fermi_level_per_eV_per_atom": 0.3, "unenhanced_sommerfeld_coefficient_mJ_per_K2_per_mol_of_atoms": 0.71, "density_g_per_cm3": 6.25, "volume_Å3_per_atom": 28.08, "magnetic_order": "none", "formation_energy_with_spin_orbit_eV_per_atom": -1.229, "band_gap_with_spin_orbit_eV": 0.0, "states_at_fermi_level_with_spin_orbit_per_eV_per_atom": 0.31, "dimensions_of_bonding": 3, "is_polar": false, "nearest_neighbours_Å": {"Zr–Sb": 2.97, "Y–Sb": 3.04}, "neighbours": {"Y1": "6 Sb (4 at 3.04 and 2 at 3.10 Å) [octahedron]", "Y2": "6 Sb (2 at 3.04, 2 at 3.10 and 2 at 3.11 Å) [octahedron]", "Y3": "6 Sb at 3.04 Å [octahedron]", "Zr": "6 Sb (2 at 2.97 and 4 at 2.98 Å) [octahedron]", "Sb1": "1 Zr at 2.98 Å and 5 Y (4 at 3.04 and 1 at 3.11 Å)", "Sb2": "2 Zr at 2.97 and 2.98 Å and 4 Y (2 at 3.04 and 2 at 3.10 Å)"}, "lowest_mixture_of_other_formulas": [{"formula": "YSb", "space_group": "Fm-3m", "share_of_atoms": 0.75, "formation_energy_eV_per_atom": -1.405, "structure_is_from": "the Materials Project"}, {"formula": "ZrSb", "space_group": "P2_13", "share_of_atoms": 0.25, "formation_energy_eV_per_atom": -0.836, "structure_is_from": "the Materials Project"}], "energy_above_that_mixture_meV_per_atom": 36}, "notes_on_the_results": {"notes": ["No lower state came from starting with parallel or opposed spins."], "on_the_method": {"known_error": "On compounds with a large volume per atom in our tests, it missed measured formation enthalpies by 0.06 eV per atom and volumes by 1.7% on average. Its competing phases and elements may have used any of our builds. Put on one zero, their energies agreed within 0.13 meV per atom in nine of ten, but about one magnetic run in fifty ended in another state."}}, "run_times": {"relaxation_and_ground_state": ["The learned potential PET-MAD, first guess at the structure, which DFT may not use (16 atoms): 8 s on 4 vCPUs (AMD EPYC).", "r²SCAN+rVV10 single point, 14 runs: from 11 s (16 atoms, 72 k-points, light settings) to 43 s (32 atoms, 32 k-points, spin-polarised, light settings) on 16 vCPUs (Intel Xeon), summing to 5.1 min.", "r²SCAN+rVV10 relaxation, 2 runs (16 atoms, 4 steps): 26 s (90 k-points) and 33 s (192 k-points) on 16 vCPUs (Intel Xeon).", "r²SCAN+rVV10 single point with band energies (16 atoms, 120 k-points, bands at 174 k-points): 23 s on 16 vCPUs (Intel Xeon).", "r²SCAN+rVV10 single point with density of states (16 atoms, 40 k-points, 320-point k-mesh for the density of states): 26 s on 16 vCPUs (Intel Xeon).", "r²SCAN+rVV10+SOC single point with density of states (16 atoms, 40 k-points, 320-point k-mesh for the density of states): 2.5 min on 16 vCPUs (Intel Xeon).", "Together these used 2.5 vCPU-hours."]}}